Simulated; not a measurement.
{"formula": "BaCeO2Cl", "space_group": "P4mm", "property": "band gap", "method": {"name": "HSE06, without phonons or spin–orbit coupling", "program": "dft", "known_error": "We have no test on such magnets, and in our tests on 44 magnetic insulators of 3d metals HSE06 missed the measured gap by 0.7 eV on average."}, "notes": ["The least direct gap is taken within one spin.", "The remaining notes are on the crystal's structure and ground state.", "r²SCAN+U can choose the wrong magnetic order, or give one to a crystal that really has none."], "caution": "The crystal's structure or ground state is in some doubt; see the notes after the results.", "structure": {"cell": {"a": 4.338, "c": 6.689}, "sites": [["Ba", "1a", 0, 0, 0], ["Ce", "1b", 0.5, 0.5, 0.3333], ["O", "2c", 0.5, 0, 0.2168], ["Cl", "1b", 0.5, 0.5, 0.7736]], "relaxed_in": "r²SCAN+U (U = 1 eV on Ce)", "starting_structure": "a calculated one from the Alexandria database"}, "values": {"band_gap_eV": 2.39, "gap_type": "indirect", "valence_top_at": "X", "conduction_bottom_at": "Γ", "least_direct_gap_eV": 2.43, "least_direct_gap_at": "Γ", "sizes_of_the_largest_moments_within_atomic_spheres_μB": {"Ce": 0.93}}, "ground_state": {"method": "r²SCAN+U", "program": "dft", "energy_above_hull_meV_per_atom": 71, "band_gap_eV": 0.88, "magnetic_order": "ferromagnetic", "kind_of_order_is_decided_in_this_method": false}, "notes_on_the_results": {"notes": ["Both edges belong to the majority spin.", "The remaining notes are on the crystal's structure and ground state.", "The magnetic order is undecided, since the lowest states are too close to rank with confidence.", "The gap depends on the order: in r²SCAN+U and on the same k-points, another state, with opposed spins and no net moment, has a gap that is 0.07 eV wider."]}, "run_times": {"this_property": ["HSE06 single point with band energies (5 atoms, 75 k-points, bands at 5 k-points, spin-polarised): 65 s on 16 vCPUs (Intel Xeon)."]}}